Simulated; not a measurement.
{"formula": "TiNi15Ge4", "space_group": "P4/mmm", "property": "optical response and colour of a metal", "method": {"name": "r²SCAN", "program": "dft", "known_error": "In our tests on 21 metals, its reflectance near 633 nm missed the measured one by 4 percentage points in the median, but by 19 to 28 in copper, TiN and AuAl₂, and in an earlier test by 38 in VN."}, "notes": ["The spectrum is that of independent particles, without local fields or spin–orbit coupling. The free electrons' damping isn't calculated, but taken as 0.1 eV. The transitions between bands are smeared by 0.1 eV, and their lifetimes, which would smooth peaks and dips, are left out.", "A reflectance is a flat surface's at normal incidence, and the colour is that of its mirror reflection in daylight. They and ε are means over polarisations. The film is free-standing and has that mean ε, and the sunlight is AM1.5G. The sphere is far smaller than the wavelength, and a value for a range is a mean over photon energy.", "The lowest plasmon is taken as the first energy at which ε₁ rises through zero with an ε₂ under 2, or under 5 if that zero is sharp. The strongest peak of energy loss can lie far higher. Over 8 eV ε₁ often grazes zero, so the plasmon can be many eV wide, and another zero could have counted. Its energy hasn't been tested against measurement."], "values": {"unscreened_plasma_energy_of_free_electrons_eV": 1.77, "least_unscreened_plasma_energy_over_polarisations_eV": 1.41, "polarisation_of_plasmon_and_onset": "across c", "lowest_plasmon_eV": 17.79, "interband_onset_eV": null, "reflectance_percent": {"450 nm": 58, "550 nm": 65, "633 nm": 69, "650 nm": 70}, "permittivity_at_633_nm": {"ε1": -14, "ε2": 29}, "interband_ε2": {"0.5 eV": 38, "0.75 eV": 60, "1 eV": 56, "1.25 eV": 70, "1.5 eV": 58, "2 eV": 27, "3 eV": 13, "5 eV": 8.5}, "plasmonic_quality_−ε1/ε2_at_633_nm": 0.47, "colour_CIELAB": {"L*": 84, "a*": 1, "b*": 6, "C*": 6}, "sunlight_absorbed_by_an_opaque_piece_percent": 34, "daylight_through_a_10_nm_film_percent": 18, "width_of_hyperbolic_range_eV": 0.0, "absorption_of_a_small_sphere_in_water_um2_per_um3": {"400 to 700 nm": 14, "700 to 1350 nm": 2.3}, "mean_interband_ε2_from_800_to_2500_nm": 59}, "structure": {"cell": {"a": 3.544, "c": 17.666}, "sites": [["Ti", "1a", 0, 0, 0], ["Ni", "1c", 0.5, 0.5, 0], ["Ni", "2e", 0, 0.5, 0.5], ["Ni", "2h", 0.5, 0.5, 0.2014], ["Ni", "2h", 0.5, 0.5, 0.4002], ["Ni", "4i", 0, 0.5, 0.1013], ["Ni", "4i", 0, 0.5, 0.3005], ["Ge", "2g", 0, 0, 0.201], ["Ge", "2g", 0, 0, 0.4004]], "relaxed_in": "r²SCAN", "starting_structure": "a calculated one from the Alexandria database"}, "ground_state": {"method": "r²SCAN", "program": "dft", "energy_above_hull_meV_per_atom": 1, "magnetic_order": "none"}, "notes_on_the_results": {"notes": ["The free electrons' plasma energy is 1.77 eV (1.9 across c and 1.4 along c). The plasmon is given for light polarised across c, where the crystal conducts best. That polarisation's ε₁ first rises through zero at 0.20 eV, but with an ε₂ of 62 that is too damped to count as a plasmon. The lowest zero that is sharp, or has little loss, is the plasmon at 17.79 eV.", "Up to 8 eV, the mean ε₂ of the transitions between bands has a local peak of 71 at 1.3 eV. For light polarised across c, the ε₂ of the transitions between bands is already over 1 at 0.3 eV, the lowest energy that is looked at, so no onset is given. A clear window, in which it stays under 1 just above the plasmon, is looked for only where the plasmon lies under 5 eV.", "The absorption of a small sphere of it in water has no strong, clear peak between 0.5 and 5 eV, but rises to 59 μm² per μm³ by 5 eV. The sphere's plasmon needs ε₁ near −3.5 and a small ε₂.", "From 4.15 eV to 4.20 eV, ε₁ is negative for one polarisation and positive for another. But to count as hyperbolic it has to be larger in size than ε₂ in both, and no such range is 0.05 eV wide. Within that stretch it comes nearest at 4.16 eV, where ε is 0.06 + 9.1i across c and −1.3 + 9.1i along c."]}, "run_times": {"this_property": ["r²SCAN single point with independent-particle optics (20 atoms, 288 k-points, 326 bands, k·p interpolation between the k-points): 7.9 min on 4 vCPUs (Intel Xeon)."]}}